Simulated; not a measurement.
{"molecule": "Rh(MeCp)(C2H4)2", "what": "How bis(ethylene)(methylcyclopentadienyl)rhodium ionises, takes up an electron and breaks into ions, in the gas", "formula": "C10H15Rh", "ligands": {"MeCp": "methylcyclopentadienyl", "C2H4": "ethylene"}, "about": "Each species is calculated as one molecule in vacuum, in its lowest form found. Molecules are chosen to fill series, and some have never been made.", "series": ["The ions of Rh(C2H4)2X, in the gas", "The ions of Rh(MeCp)(C2H4)ₙ, in the gas", "Ions by the loss of X from Rh(C2H4)2X, in the gas", "Ions by the loss of MeCp from Rh(MeCp)(C2H4)ₙ, in the gas", "Ions by the loss of C2H4 from Rh(C2H4)2X, in the gas"], "method": {"program": "PySCF 2.15.1, with density fitting. Our own code converges most of its orbitals, by direct minimisation, moves the atoms, and does some of its sums in a faster order.", "structures": "Relaxed in ωB97X-D3(BJ) and def2-TZVP (def2-SVP on C and H past 12 atoms), with core potentials beyond Kr, and with diffuse s and p functions for an anion. Differences of its forces gave the harmonic vibrations. Hirshfeld's charges and spins rest on spherical, spin-restricted Hartree–Fock atoms in their ground configurations, with fractional fillings.", "search": "A neutral's shapes, conformers and spins were searched with the learned potential OrbMol-v2, and then with DFT. Each ion was relaxed in its likely spins, first in def2-SVP, from the neutral's structure, from forms that the potential proposed and, with up to 8 atoms, from stretched and bent ones. It's the lowest form that any start reached, even if its bonds changed. Other isomers weren't searched for, and may lie lower.", "energies": "Differences of single points on those structures, with all electrons and scalar relativity (X2C), in x2c-TZVPPall with diffuse s, p and d functions (on H, x2c-TZVPall with a diffuse s). Each electronic state is the lowest found in ωB97X-D3(BJ), and the other methods start from it. Open shells are unrestricted, and so is a singlet where that was found to lower it. The main method is ωB97M-V, whose VV10 term is added after convergence, and B2GP-PLYP is a double hybrid. Each species has the spin that is lowest in ωB97M-V, unless all three other functionals put another lower. PBE0, and r²SCAN more so, tend to spread a hole or an extra electron too widely, which makes such ions too stable. An anion counts only if it holds its electron, in ωB97M-V and at its own structure, since the energy of one that doesn't depends on the basis.", "shared_terms": "Every method's value includes the same spin–orbit shift, from two-component X2C with Boettger's screening, in a split-valence basis, with 30% exact and 70% non-collinear Slater exchange, whose spin part is scaled where a transition metal's spin would otherwise change. In tests that scaling itself lowered a state by up to 0.14 eV (2% of an ionisation energy), and which states had it isn't recorded. The shift can also miss much of a degenerate level's lowering, which matters most in small radicals of heavy metals. Adiabatic values and thresholds are for 0 K, with the same unscaled zero-point energies. Vertical ones have none. An affinity is positive where the anion lies below the neutral.", "neutrals_whose_search_was_refined_in_PBE0-D3(BJ)_in_dft": ["Rh(MeCp)(C2H4)2", "Rh(C2H4)2", "MeCp", "Rh(MeCp)(C2H4)", "C2H4"]}, "checks_against_measurements": ["On 24 measured vertical ionisation energies of transition metals' compounds (d⁰ and d¹⁰ halides and oxides, metallocenes and two carbonyls), ωB97M-V is off by a mean of 0.22 eV (2.3%), which passes the limit of 5% that was set beforehand, as do its trends. It had no case like this one, so this counts as unchecked.", "On 23 measured adiabatic ionisation energies of transition metals' compounds (small oxides, carbonyls, Cp compounds and three monofluorides), ωB97M-V is off by a mean of 0.22 eV (2.9%), which passes the limit of 5% that was set beforehand, as do its trends. It had no case like this one, so this counts as unchecked.", "On 36 measured adiabatic electron affinities of transition metals' compounds (mostly oxides and carbonyls, with only two halides), ωB97M-V is off by a mean of 0.20 eV (9.8%), which passes the limit of 12% that was set beforehand, as do its trends. It had no case like this one, so this counts as unchecked.", "On 14 measured vertical detachment energies (two thirds of them of metal halides' closed-shell anions), ωB97M-V is off by a mean of 0.13 eV (2.7%), but that is too few to judge. It gave no value for 1 more. Its mean signed error is -2.0%, and its largest is 0.22 eV. Its differences between related molecules are 17% off, and 5 of the 5 that are clearly not zero have the right sign. The other methods' mean errors are PBE0-D3(BJ) 11.1% on 14, r²SCAN-D4 15.0% on 14, B2GP-PLYP-D3(BJ) 5.4% on 14, CCSD(T) 1.2% on 14.", "On 16 measured thresholds of dissociative ionisation (of halomethanes, three hydrides and three carbonyls), ωB97M-V is off by a mean of 0.25 eV (2.1%), which passes the limit of 3% that was set beforehand, as do its trends. It had no case like this one, so this counts as unchecked.", "Vertical affinities and the other thresholds have no check of their own."], "check_of_the_search": "120 of these molecules, of up to 25 atoms, were drawn at random and calculated again from other starts, with twice the search. Of 63 main-group ones, 59 kept their ionisation energies and adiabatic affinity within 0.05 eV (about 0.5% of an ionisation energy), and in 1 a value changed by over 0.2 eV or only one search found the ion. Of 57 with a transition metal, 54 kept their ionisation energies and adiabatic affinity within 0.05 eV (about 0.5% of an ionisation energy), and in none a value changed by over 0.2 eV or only one search found the ion.", "check_in_a_second_code": "Psi4 1.11 repeated ωB97M-V's single points for 56 small molecules drawn at random, from its own first guess and with no search for the electronic state. Of 99 adiabatic ionisation energies and affinities, 88 agree within 0.02 eV (about 0.2% of an ionisation energy, or 1% of an affinity), and 9 differ by over 0.1 eV. In 8 of those Psi4's total energies are the higher, as they would be if it stopped in a higher state. The median difference is 0.3 meV. ", "doubts": ["Some of these results are doubtful; see the notes after them."], "ionisation": {"vertical_ionisation_energy": {"eV": {"ωB97M-V": 7.28, "PBE0-D3(BJ)": 7.19, "r²SCAN-D4": 7.17, "B2GP-PLYP-D3(BJ)": 7.28}, "agreement": "They agree on its sign, and span 0.11 eV (2% of ωB97M-V's).", "of_which_eV": {"spin–orbit": -0.01}}, "adiabatic_ionisation_energy": {"eV": {"ωB97M-V": 6.66, "PBE0-D3(BJ)": 6.69, "r²SCAN-D4": 6.69, "B2GP-PLYP-D3(BJ)": 6.89}, "agreement": "They agree on its sign, and span 0.23 eV (3% of ωB97M-V's).", "of_which_eV": {"zero-point": -0.01, "spin–orbit": -0.01}}, "the_ion's_relaxation_from_the_neutral's_structure_in_ωB97M-V_eV": -0.61, "the_orbital_that_is_emptied_in_ωB97M-V": {"percent_on": {"C 2p": 73, "Rh 4d": 22}, "rms_radius_Å": 2.1, "without_that_electron_it_is_a": "doublet"}}, "attachment": {"adiabatic_electron_affinity": {"eV": {"ωB97M-V": -0.16, "PBE0-D3(BJ)": -0.18, "r²SCAN-D4": -0.06, "B2GP-PLYP-D3(BJ)": -0.28}, "agreement": "They agree on its sign, and span 0.22 eV (138% of ωB97M-V's).", "of_which_eV": {"zero-point": 0.19, "spin–orbit": 0.0}}, "anion's_vertical_detachment_energy": {"eV": {"ωB97M-V": 0.51, "PBE0-D3(BJ)": 0.47, "r²SCAN-D4": 0.46, "B2GP-PLYP-D3(BJ)": 0.39}, "agreement": "They agree on its sign, and span 0.12 eV (24% of ωB97M-V's).", "of_which_eV": {"spin–orbit": 0.0}}, "the_extra_electron's_orbital_in_the_relaxed_anion_in_ωB97M-V": {"percent_on": {"Rh 4d": 48, "C 2p": 46}, "rms_radius_Å": 2.1, "without_that_electron_it_is_a": "singlet"}, "notes": ["At the neutral's structure, Rh(MeCp)(C2H4)2⁻ isn't bound in these calculations, so no vertical affinity is given.", "In ωB97M-V the anion lies above the neutral and a free electron, so it's at best metastable."]}, "breaking": {"a_threshold_is": "The least energy that an electron has to bring, for two parts at rest in their lowest forms. An ion can appear later than that, since no barrier or rate of breaking is calculated, and attachment happens only at the molecule's resonances, which aren't calculated either. A negative threshold means that the step gives out energy. To break a bond into neutrals or an ion pair, an electron usually has to excite the molecule first, which can take several eV more than the energy given. Only the breaks that are listed were calculated, and another, such as one within a ligand or the loss of H2 or HX, may need less.", "breaks": [{"parts": [{"species": "Rh(C2H4)2", "name": "bis(ethylene)rhodium", "spins": {"Rh(C2H4)2": "doublet", "Rh(C2H4)2⁺": "singlet", "Rh(C2H4)2⁻": "singlet"}, "in_ωB97M-V_eV": {"adiabatic ionisation energy": 6.96, "adiabatic electron affinity": 0.9}}, {"species": "MeCp", "name": "methylcyclopentadienyl radical", "spins": {"MeCp": "doublet", "MeCp⁺": "triplet", "MeCp⁻": "singlet"}, "in_ωB97M-V_eV": {"adiabatic ionisation energy": 8.0, "adiabatic electron affinity": 1.6}}], "thresholds": [{"bond dissociation energy at 0 K": "Rh(MeCp)(C2H4)2 → Rh(C2H4)2 + MeCp", "eV": {"ωB97M-V": 3.32, "PBE0-D3(BJ)": 3.32, "r²SCAN-D4": 3.4, "B2GP-PLYP-D3(BJ)": 3.83}, "agreement": "They agree on its sign, and span 0.51 eV (15% of ωB97M-V's).", "of_which_eV": {"zero-point": -0.23, "spin–orbit": 0.0}}, {"dissociative ionisation": "e⁻ + Rh(MeCp)(C2H4)2 → Rh(C2H4)2⁺ + MeCp + 2 e⁻", "eV": {"ωB97M-V": 10.27, "PBE0-D3(BJ)": 10.2, "r²SCAN-D4": 10.2, "B2GP-PLYP-D3(BJ)": 10.68}, "agreement": "They agree on its sign, and span 0.48 eV (5% of ωB97M-V's).", "of_which_eV": {"zero-point": -0.16, "spin–orbit": 0.0}, "dissociation_energy_of_Rh(MeCp)(C2H4)2⁺_into_these_in_ωB97M-V_eV": 3.62}, {"dissociative ionisation": "e⁻ + Rh(MeCp)(C2H4)2 → Rh(C2H4)2 + MeCp⁺ + 2 e⁻", "eV": {"ωB97M-V": 11.32, "PBE0-D3(BJ)": 11.22, "r²SCAN-D4": 11.25, "B2GP-PLYP-D3(BJ)": 11.71}, "agreement": "They agree on its sign, and span 0.49 eV (4% of ωB97M-V's).", "of_which_eV": {"zero-point": -0.2, "spin–orbit": 0.0}, "dissociation_energy_of_Rh(MeCp)(C2H4)2⁺_into_these_in_ωB97M-V_eV": 4.66}, {"dissociative attachment": "e⁻ + Rh(MeCp)(C2H4)2 → Rh(C2H4)2⁻ + MeCp", "eV": {"ωB97M-V": 2.41, "PBE0-D3(BJ)": 2.33, "r²SCAN-D4": 2.24, "B2GP-PLYP-D3(BJ)": 2.52}, "agreement": "They agree on its sign, and span 0.28 eV (12% of ωB97M-V's).", "of_which_eV": {"zero-point": -0.3, "spin–orbit": 0.0}, "dissociation_energy_of_Rh(MeCp)(C2H4)2⁻_into_these_in_ωB97M-V_eV": 2.25}, {"dissociative attachment": "e⁻ + Rh(MeCp)(C2H4)2 → Rh(C2H4)2 + MeCp⁻", "eV": {"ωB97M-V": 1.71, "PBE0-D3(BJ)": 1.77, "r²SCAN-D4": 1.9, "B2GP-PLYP-D3(BJ)": 2.18}, "agreement": "They agree on its sign, and span 0.47 eV (27% of ωB97M-V's).", "of_which_eV": {"zero-point": -0.25, "spin–orbit": 0.0}, "dissociation_energy_of_Rh(MeCp)(C2H4)2⁻_into_these_in_ωB97M-V_eV": 1.55}, {"ion pair": "e⁻ + Rh(MeCp)(C2H4)2 → Rh(C2H4)2⁺ + MeCp⁻ + e⁻", "eV": {"ωB97M-V": 8.67, "PBE0-D3(BJ)": 8.65, "r²SCAN-D4": 8.7, "B2GP-PLYP-D3(BJ)": 9.03}, "agreement": "They agree on its sign, and span 0.38 eV (4% of ωB97M-V's).", "of_which_eV": {"zero-point": -0.18, "spin–orbit": 0.0}}]}, {"parts": [{"species": "Rh(MeCp)(C2H4)", "name": "(ethylene)(methylcyclopentadienyl)rhodium", "spins": {"Rh(MeCp)(C2H4)": "singlet", "Rh(MeCp)(C2H4)⁺": "doublet", "Rh(MeCp)(C2H4)⁻": "doublet"}, "in_ωB97M-V_eV": {"adiabatic ionisation energy": 6.47, "adiabatic electron affinity": 0.96}}, {"species": "C2H4", "name": "ethylene", "spins": {"C2H4": "singlet", "C2H4⁺": "doublet"}, "in_ωB97M-V_eV": {"adiabatic ionisation energy": 10.23}, "notes": ["No form of C2H4⁻ was found that holds its electron and lies less than 1 eV above C2H4, in ωB97X-D3(BJ) and without zero-point energy."]}], "thresholds": [{"bond dissociation energy at 0 K": "Rh(MeCp)(C2H4)2 → Rh(MeCp)(C2H4) + C2H4", "eV": {"ωB97M-V": 1.56, "PBE0-D3(BJ)": 1.7, "r²SCAN-D4": 1.78, "B2GP-PLYP-D3(BJ)": 1.83}, "agreement": "They agree on its sign, and span 0.27 eV (17% of ωB97M-V's).", "of_which_eV": {"zero-point": -0.15, "spin–orbit": -0.01}}, {"dissociative ionisation": "e⁻ + Rh(MeCp)(C2H4)2 → Rh(MeCp)(C2H4)⁺ + C2H4 + 2 e⁻", "eV": {"ωB97M-V": 8.02, "PBE0-D3(BJ)": 8.13, "r²SCAN-D4": 8.22, "B2GP-PLYP-D3(BJ)": 8.41}, "agreement": "They agree on its sign, and span 0.39 eV (5% of ωB97M-V's).", "of_which_eV": {"zero-point": -0.13, "spin–orbit": -0.01}, "dissociation_energy_of_Rh(MeCp)(C2H4)2⁺_into_these_in_ωB97M-V_eV": 1.37}, {"dissociative ionisation": "e⁻ + Rh(MeCp)(C2H4)2 → Rh(MeCp)(C2H4) + C2H4⁺ + 2 e⁻", "eV": {"ωB97M-V": 11.79, "PBE0-D3(BJ)": 11.91, "r²SCAN-D4": 11.95, "B2GP-PLYP-D3(BJ)": 12.11}, "agreement": "They agree on its sign, and span 0.32 eV (3% of ωB97M-V's).", "of_which_eV": {"zero-point": -0.21, "spin–orbit": -0.01}, "dissociation_energy_of_Rh(MeCp)(C2H4)2⁺_into_these_in_ωB97M-V_eV": 5.14}, {"dissociative attachment": "e⁻ + Rh(MeCp)(C2H4)2 → Rh(MeCp)(C2H4)⁻ + C2H4", "eV": {"ωB97M-V": 0.6, "PBE0-D3(BJ)": 0.78, "r²SCAN-D4": 0.82, "B2GP-PLYP-D3(BJ)": 0.99}, "agreement": "They agree on its sign, and span 0.39 eV (65% of ωB97M-V's).", "of_which_eV": {"zero-point": -0.26, "spin–orbit": -0.01}, "dissociation_energy_of_Rh(MeCp)(C2H4)2⁻_into_these_in_ωB97M-V_eV": 0.44}, {"ion pair": "e⁻ + Rh(MeCp)(C2H4)2 → Rh(MeCp)(C2H4)⁻ + C2H4⁺ + e⁻", "eV": {"ωB97M-V": 10.83, "PBE0-D3(BJ)": 10.99, "r²SCAN-D4": 10.98, "B2GP-PLYP-D3(BJ)": 11.27}, "agreement": "They agree on its sign, and span 0.44 eV (4% of ωB97M-V's).", "of_which_eV": {"zero-point": -0.32, "spin–orbit": -0.01}}]}], "notes": ["In ωB97M-V the lowest dissociative ionisation here is e⁻ + Rh(MeCp)(C2H4)2 → Rh(MeCp)(C2H4)⁺ + C2H4 + 2 e⁻, at 8.02 eV. It's the lowest in the other methods too.", "In ωB97M-V the lowest dissociative attachment here is e⁻ + Rh(MeCp)(C2H4)2 → Rh(MeCp)(C2H4)⁻ + C2H4, at 0.60 eV. It's the lowest in the other methods too."]}, "structures": [{"species": "Rh(MeCp)(C2H4)2", "spin": "singlet", "in_ωB97X-D3(BJ)": {"parts": [{"part": "Rh", "count": 1, "Hirshfeld_charge_e": 0.36}, {"part": "MeCp", "count": 1, "distances_Å": {"Rh–C": [2.197, 2.23, 2.244, 2.268, 2.269]}, "Hirshfeld_charge_e": -0.08}, {"part": "C2H4", "count": 2, "distances_Å": {"Rh–C": [2.103, 2.107]}, "Hirshfeld_charge_e": -0.14}], "angles_degrees": {"C2H4–Rh–C2H4": [96], "C2H4–Rh–MeCp": [132]}, "zero_point_energy_eV": 6.075, "atoms_Å": "Rh 0.000 0.000 0.000; C -0.131 1.520 1.645; C 0.201 0.251 2.206; C -0.580 -0.500 3.244; C 1.498 -0.129 1.698; C 1.938 0.866 0.800; C 0.907 1.866 0.725; H -1.029 2.099 1.858; H -0.525 -1.587 3.076; H -1.639 -0.204 3.232; H -0.183 -0.298 4.253; H 2.033 -1.042 1.960; H 2.871 0.864 0.239; H 0.948 2.772 0.120; C -1.590 -1.375 0.052; C -0.382 -2.061 -0.214; H -2.322 -1.231 -0.748; H -2.027 -1.403 1.055; H -0.179 -2.450 -1.215; H 0.118 -2.612 0.590; C -0.835 0.806 -1.755; C 0.356 0.111 -2.071; H -0.832 1.899 -1.700; H -1.806 0.377 -2.019; H 0.306 -0.855 -2.582; H 1.279 0.670 -2.259"}}, {"species": "Rh(MeCp)(C2H4)2⁺", "spin": "doublet", "⟨S²⟩_in_ωB97M-V": 0.75, "starts_relaxed": {"by the learned potential": 34, "by DFT": 3}, "in_ωB97X-D3(BJ)": {"parts": [{"part": "Rh", "count": 1, "Hirshfeld_charge_e": 0.42, "Hirshfeld_spin": 0.54}, {"part": "MeCp", "count": 1, "distances_Å": {"Rh–C": [2.167, 2.179, 2.211, 2.231, 2.231]}, "Hirshfeld_charge_e": 0.31, "Hirshfeld_spin": 0.29}, {"part": "C2H4", "count": 1, "distances_Å": {"Rh–C": [2.225, 2.239]}, "Hirshfeld_charge_e": 0.12, "Hirshfeld_spin": 0.09}, {"part": "C2H4", "count": 1, "distances_Å": {"Rh–C": [2.234, 2.267]}, "Hirshfeld_charge_e": 0.15, "Hirshfeld_spin": 0.09}], "angles_degrees": {"C2H4–Rh–C2H4": [97], "C2H4–Rh–MeCp": [130]}, "zero_point_energy_eV": 6.062, "atoms_Å": "Rh 0.000 0.000 0.000; C -0.233 1.615 1.492; C -0.094 0.390 2.195; C -1.058 -0.204 3.171; C 1.187 -0.166 1.820; C 1.862 0.756 0.969; C 0.953 1.818 0.694; H -1.095 2.281 1.544; H -1.013 -1.302 3.164; H -2.088 0.119 2.966; H -0.796 0.129 4.189; H 1.600 -1.099 2.206; H 2.854 0.627 0.535; H 1.157 2.682 0.061; C -1.547 -1.618 -0.036; C -0.303 -2.199 -0.153; H -2.165 -1.438 -0.920; H -2.069 -1.591 0.925; H 0.107 -2.458 -1.136; H 0.188 -2.657 0.709; C -1.304 1.141 -1.462; C -0.384 0.398 -2.164; H -1.121 2.199 -1.255; H -2.332 0.798 -1.321; H -0.659 -0.562 -2.614; H 0.547 0.851 -2.521"}}, {"species": "Rh(MeCp)(C2H4)2⁻", "spin": "doublet", "⟨S²⟩_in_ωB97M-V": 0.76, "starts_relaxed": {"by the learned potential": 30, "by DFT": 3}, "in_ωB97X-D3(BJ)": {"parts": [{"part": "Rh", "count": 1, "Hirshfeld_charge_e": 0.32, "Hirshfeld_spin": 0.66}, {"part": "MeCp", "count": 1, "distances_Å": {"Rh–C": [2.367, 2.436, 2.476, 2.634, 2.65]}, "Hirshfeld_charge_e": -0.58, "Hirshfeld_spin": 0.19}, {"part": "C2H4", "count": 2, "distances_Å": {"Rh–C": [2.078, 2.163]}, "Hirshfeld_charge_e": -0.36, "Hirshfeld_spin": 0.07}], "angles_degrees": {"C2H4–Rh–C2H4": [100], "C2H4–Rh–MeCp": [129, 131]}, "zero_point_energy_eV": 5.88, "atoms_Å": "Rh 0.000 0.000 0.000; C 1.041 -2.193 0.208; C 2.044 -1.193 0.018; C 3.085 -0.783 1.024; C 1.946 -0.750 -1.335; C 0.908 -1.489 -1.975; C 0.377 -2.408 -1.038; H 0.876 -2.753 1.131; H 3.390 0.266 0.877; H 3.995 -1.407 0.955; H 2.696 -0.873 2.051; H 2.566 0.023 -1.795; H 0.573 -1.355 -3.006; H -0.474 -3.073 -1.202; C 0.147 1.163 1.716; C 0.780 1.902 0.675; H -0.837 1.484 2.087; H 0.762 0.677 2.487; H 0.274 2.763 0.223; H 1.875 1.946 0.627; C -2.127 -0.305 0.166; C -1.807 0.879 -0.557; H -2.452 -1.203 -0.376; H -2.492 -0.240 1.199; H -1.963 1.860 -0.086; H -1.931 0.898 -1.650"}}], "notes_on_the_results": {"doubts": ["The methods disagree on the spin of Rh(C2H4)2⁺: the triplet is lower in ωB97M-V, by up to 0.07 eV. The relaxed Rh(C2H4)2⁺ is taken as the singlet in every method.", "The methods disagree on the spin of MeCp⁺: the singlet is lower in ωB97M-V, by up to 0.04 eV. The relaxed MeCp⁺ is taken as the triplet in every method."]}, "run_times": ["ωB97X-D3(BJ) relaxations of a neutral species, with its vibrations, and its single points in four functionals and with spin–orbit coupling, and its ions at that structure, its Hartree–Fock orbitals and its dipole in small fields, in PySCF (26 atoms): 1,726 s on 16 vCPUs (Intel Xeon).", "search over the ions' shapes, conformers and spins, with the learned potential OrbMol-v2, 5 runs (6 to 26 atoms): 25 to 418 s each on 4 vCPUs (AMD EPYC).", "ωB97X-D3(BJ) relaxations of a cation, with its vibrations, and its single points in four functionals and with spin–orbit coupling, in PySCF (26 atoms): 1,850 s on 16 vCPUs (AMD EPYC).", "ωB97X-D3(BJ) relaxations of an anion, with its vibrations, and its single points in four functionals and with spin–orbit coupling, in PySCF (26 atoms): 1,952 s on 16 vCPUs (AMD EPYC).", "ωB97X-D3(BJ) relaxations of a neutral species, with its vibrations, and its single points in four functionals and with spin–orbit coupling, and its ions at that structure, its Hartree–Fock orbitals and its dipole in small fields, in PySCF, 2 runs (13 to 20 atoms): 599 to 2,076 s each on 8 vCPUs (AMD EPYC).", "ωB97X-D3(BJ) relaxations of a cation, with its vibrations, and its single points in four functionals and with spin–orbit coupling, in PySCF, 2 runs (13 to 20 atoms): 370 to 2,579 s each on 8 vCPUs (AMD EPYC, Intel Xeon).", "ωB97X-D3(BJ) relaxations of an anion, with its vibrations, and its single points in four functionals and with spin–orbit coupling, in PySCF, 2 runs (13 to 20 atoms): 382 to 2,601 s each on 8 vCPUs (AMD EPYC).", "ωB97X-D3(BJ) relaxations of a neutral species, with its vibrations, and its single points in four functionals and with spin–orbit coupling, and its ions at that structure, its Hartree–Fock orbitals and its dipole in small fields, in PySCF, 2 runs (6 to 13 atoms): 58 to 669 s each on 4 vCPUs (AMD EPYC).", "ωB97X-D3(BJ) relaxations of a cation, with its vibrations, and its single points in four functionals and with spin–orbit coupling, in PySCF, 2 runs (6 to 13 atoms): 63 to 481 s each on 4 vCPUs (AMD EPYC).", "ωB97X-D3(BJ) relaxations of an anion, with its vibrations, and its single points in four functionals and with spin–orbit coupling, in PySCF (13 atoms): 534 s on 4 vCPUs (AMD EPYC).", "ωB97X-D3(BJ) relaxations of an anion, in PySCF (6 atoms): 246 s on 4 vCPUs (Intel Xeon)."]}